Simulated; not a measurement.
{"formula": "BaAg2AlF8", "space_group": "P-1", "property": "electric field gradients and quadrupole couplings", "method": {"name": "r²SCAN", "program": "dft", "known_error": "In our tests on 74 crystals, none a known magnet or with a U, 83 quadrupole couplings lay typically 10% from the measured ones, but small ones can be far off, and in four salts with nearly degenerate d orbitals Fe's Mössbauer splittings were mostly 1.6 to 3 times too large."}, "notes": ["The gradients are for atoms at rest. Vzz is the tensor's principal value of largest size. A coupling is the size of eQVzz/h, for the isotope's tabulated quadrupole moment Q (Stone, IAEA, INDC(NDS)-0833, 2021). A site's number counts its element's sites in the structure's order.", "The gradients are those of the magnetic state, whose order, uneven filling of the orbitals or slight distortion can give a site a gradient or an asymmetry that the structure's symmetry forbids. Where it makes a site's atoms differ, the largest is given. An NQR line leaves out the hyperfine field of that order, which would split it.", "The remaining notes are on the crystal's structure and ground state.", "r²SCAN can choose the wrong magnetic order, or give one to a crystal that really has none."], "caution": "Some of these results are doubtful; see the notes after them.", "structure": {"cell": {"a": 5.182, "b": 4.951, "c": 6.883, "alpha": 67.01, "beta": 85.43, "gamma": 82.66}, "sites": [["Ag", "2i", 0.4694, 0.4075, 0.2859], ["Ba", "1a", 0, 0, 0], ["Al", "1b", 0, 0, 0.5], ["F", "2i", 0.0137, 0.6785, 0.7491], ["F", "2i", 0.2252, 0.7964, 0.3793], ["F", "2i", 0.2648, 0.1222, 0.5876], ["F", "2i", 0.4591, 0.2509, 1.0147]], "relaxed_in": "r²SCAN", "starting_structure": "a calculated one from the Alexandria database"}, "values": {"sites": {"Ag": {"Vzz_1e21_V_per_m2": 8.13, "asymmetry": 0.86}, "Ba": {"Vzz_1e21_V_per_m2": -12.9, "asymmetry": 0.72, "isotope": "137Ba", "quadrupole_coupling_size_MHz": 73.5, "highest_NQR_line_MHz": 39.8}, "Al": {"Vzz_1e21_V_per_m2": 0.36, "asymmetry": 0.99, "isotope": "27Al", "quadrupole_coupling_size_MHz": 1.28, "highest_NQR_line_MHz": 0.34}, "F1": {"Vzz_1e21_V_per_m2": 5.32, "asymmetry": 0.39}, "F2": {"Vzz_1e21_V_per_m2": 8.01, "asymmetry": 0.59}, "F3": {"Vzz_1e21_V_per_m2": -5.2, "asymmetry": 0.61}, "F4": {"Vzz_1e21_V_per_m2": 13.1, "asymmetry": 0.28}}}, "ground_state": {"method": "r²SCAN", "program": "dft", "energy_above_hull_meV_per_atom": 70, "magnetic_order": "ferromagnetic", "kind_of_order_is_decided_in_this_method": false}, "notes_on_the_results": {"notes": ["By Löwdin's projections, Al's p orbital along the axis of Vzz holds 0.39 electrons, and the two across it 0.39 each on average. These counts move charge from anions to cations, so they compare only between sites with like neighbours, and to about 0.03 electron. In our tests an imbalance of under 0.2 electron followed the gradient poorly.", "Where the asymmetry is near 1, Vzz's sign and axis say little.", "The remaining notes are on the crystal's structure and ground state.", "The crystal's relaxation moved far from the starting structure.", "The magnetic order is undecided, since the lowest states are too close to rank with confidence.", "In r²SCAN, a gap as narrow as this crystal's is often half the real one, or less."]}, "run_times": {"this_property": ["r²SCAN single point with electric field gradients (12 atoms, 360 k-points, spin-polarised): 39 s on 16 vCPUs (AMD EPYC).", "r²SCAN single point (12 atoms, 360 k-points, spin-polarised): 45 s on 16 vCPUs (AMD EPYC).", "Together these used 22 vCPU-minutes."]}}